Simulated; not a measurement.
{"formula": "La3Ru2Si4", "space_group": "C2/m", "property": "relaxed structure and formation energy", "method": {"name": "r²SCAN", "program": "dft", "known_error": "On alloys and other crystals with few anions or none in our tests, it missed measured formation enthalpies by 0.05 eV per atom and volumes by 1.5% on average. Its competing phases and elements may have used any of our builds. Put on one zero, their energies agreed within 0.13 meV per atom in nine of ten, but about one magnetic run in fifty ended in another state."}, "notes": ["A learned potential took the relaxation's first steps, and DFT finished it. No distortion of lower symmetry was looked for, except any that an order of spins or orbitals brings, so the crystal may be unstable against one.", "The hull is built from a list of measured and predicted phases of these elements, in the same method. Most of those were relaxed by a learned potential and then loosely by DFT, which in a few left the potential's cell as it was.", "In our tests the cohesive energies of 22 transition metals missed by 0.4 eV per atom on average, and a compound carries its elements' errors in proportion.", "The states at the Fermi level are averaged over about 0.1 eV.", "A label such as La1 counts that element's sites, in the structure's order.", "The formation energy is relative to double hcp La, hcp Ru and diamond Si.", "Our list of phases has no other structure of this formula, so none was compared."], "values": {"formation_energy_eV_per_atom": -0.801, "energy_above_hull_meV_per_atom": 83, "cohesive_energy_eV_per_atom": 5.58, "band_gap_eV": 0.0, "states_at_fermi_level_per_eV_per_atom": 0.59, "unenhanced_sommerfeld_coefficient_mJ_per_K2_per_mol_of_atoms": 1.39, "density_g_per_cm3": 6.31, "volume_Å3_per_atom": 21.36, "magnetic_order": "none", "dimensions_of_bonding": 3, "is_polar": false, "nearest_neighbours_Å": {"Ru–Si": 2.35, "La–Si": 3.09}, "neighbours": {"La1": "8 Si (2 at 3.16, 4 at 3.24 and 2 at 3.47 Å), 4 Ru at 3.77 Å and 4 La at 3.82 Å", "La2": "8 Si at 3.09 to 3.47 Å, 4 Ru (2 at 3.21, 1 at 3.27 and 1 at 3.43 Å) and 3 La (1 at 3.32 and 2 at 3.82 Å)", "Ru": "4 Si (2 at 2.35, 1 at 2.41 and 1 at 2.42 Å), 2 Ru at 3.12 Å and 4 La (2 at 3.21, 1 at 3.27 and 1 at 3.43 Å)", "Si1": "3 Ru (2 at 2.35 and 1 at 2.41 Å) and 6 La at 3.16 to 3.47 Å", "Si2": "1 Ru at 2.42 Å, 2 Si at 2.65 Å and 6 La at 3.09 to 3.47 Å"}, "lowest_mixture_of_other_formulas": [{"formula": "LaRu2Si2", "space_group": "I4/mmm", "share_of_atoms": 0.556, "formation_energy_eV_per_atom": -0.944, "structure_is_from": "the Materials Project"}, {"formula": "LaSi", "space_group": "Cmcm", "share_of_atoms": 0.444, "formation_energy_eV_per_atom": -0.809, "structure_is_from": "the Materials Project"}], "energy_above_that_mixture_meV_per_atom": 83}, "structure": {"cell": {"a": 11.601, "b": 4.202, "c": 8.317, "beta": 108.47}, "sites": [["La", "2a", 0, 0, 0], ["La", "4i", 0.3947, 0, 0.3108], ["Ru", "4i", 0.3012, 0, 0.6432], ["Si", "4i", 0.1217, 0, 0.3982], ["Si", "4i", 0.2768, 0, 0.9215]], "relaxed_in": "r²SCAN", "before_relaxation": {"source": "a calculated one from the Alexandria database", "space_group": "C2/m", "cell": {"a": 11.562, "b": 4.186, "c": 8.35, "beta": 108.45}, "sites": [["La", "2a", 0, 0, 0], ["La", "4i", 0.3943, 0, 0.3097], ["Ru", "4i", 0.3021, 0, 0.6441], ["Si", "4i", 0.1181, 0, 0.3999], ["Si", "4i", 0.2769, 0, 0.9233]]}}, "notes_on_the_results": {"notes": ["No lower state came from starting with parallel or opposed spins."]}, "run_times": {"relaxation_and_ground_state": ["The learned potential PET-MAD, first guess at the structure, which DFT may not use (9 atoms): 10 s on 4 vCPUs (AMD EPYC).", "r²SCAN single point, 3 runs (9 atoms): from 12 s (200 k-points, light settings) to 15 s (60 k-points, spin-polarised) on 4 vCPUs (AMD EPYC), summing to 39 s.", "r²SCAN single point, 9 runs: from 9 s (9 atoms, 200 k-points, spin-polarised, light settings) to 15 s (9 atoms, 480 k-points) on 16 vCPUs (AMD EPYC), summing to 1.7 min.", "r²SCAN relaxation (9 atoms, 240 k-points, 6 steps): 15 s on 16 vCPUs (AMD EPYC).", "r²SCAN single point with band energies (9 atoms, 240 k-points, bands at 314 k-points): 14 s on 16 vCPUs (AMD EPYC).", "Together these used 38 vCPU-minutes."]}}